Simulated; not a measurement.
{"series": "SiH3CH3* → SiH2CH3* + H* on NbSi₂(10-12)", "what_changes": "the layer that covers the face", "about": "These values are gathered from the members' own records, and the series may have further members that aren't given here. A pair of members is compared in the methods that have both. The methods disagree on it if two put it in opposite orders, each by more than any stated margin, and it's otherwise too close to tell if one is within that margin. Signs are counted likewise. A percentage is null where the mean size is within the margin. Agreement between methods doesn't show that they're right.", "quantities": [{"quantity": "the top above the free molecule, in eV", "methods_and_checks": ["Plane-wave PAW DFT. rev-vdW-DF2 made the structures and vibrations, from starts that learned potentials proposed, and r²SCAN+rVV10, optB88-vdW and RPBE are single points on those structures. optB88-vdW is close kin to rev-vdW-DF2, so their agreement shows little. RPBE has no dispersion, so it binds large fragments too weakly, to the slab and to each other. A star marks what is adsorbed. Energies are electronic, with no zero-point energy unless they say so. PET-MAD ran with D3 dispersion. A covered cell keeps its whole layer, and no barrier to getting through that is counted. Against 15 barriers of small molecules on Ru, Rh, Ir and NiAl, derived from measurements (three are those of functionals that match molecular beams, one of them RPBE), the mean absolute error was 0.41 eV (46% of the mean size) in rev-vdW-DF2, 0.50 (55%) in r²SCAN+rVV10, 0.35 (39%) in optB88-vdW and 0.16 (18%) in RPBE. On average rev-vdW-DF2 put the 7 from the gas 0.56 eV (77%) too low, the 5 splittings on the surface 0.29 eV (31%) too low and the 3 recombinations 0.28 eV (22%) too high. In rev-vdW-DF2, 29 differences between them of over 0.2 eV (0.87 on average) were 58% off, and 86% had the right sign. So rev-vdW-DF2 missed our pass mark (0.2 eV and 25%, with differences under 50% off and 85% right in sign). RPBE met it. Trends between faces are barely tested. No measured case had a halogen, a precursor or a large ligand, or was on Mo or a silicide. That check is of clean faces. Among spectators only two values were checked, water's binding among O on Ru and CO's barrier to burning among O on Rh (with 0.44 of a layer, against the measured 0.5), and the mean absolute error was 0.18 eV (20% of the mean size) in rev-vdW-DF2, 0.33 (37%) in r²SCAN+rVV10, 0.18 (21%) in optB88-vdW and 0.27 (30%) in RPBE. These are too few for a pass."], "members": [{"member": "none", "rev-vdW-DF2": -0.82, "r²SCAN+rVV10": -0.88, "optB88-vdW": -0.65, "RPBE": -0.06}, {"member": "N(CH3)2*, 6 in the cell, or 3.9 a nm²", "note": "Its own record lists doubts. ", "rev-vdW-DF2": -0.06, "r²SCAN+rVV10": -0.12, "optB88-vdW": 0.07, "RPBE": 1.13}, {"member": "I*, 8 in the cell, or 5.2 a nm²", "note": "Its own record lists doubts. ", "rev-vdW-DF2": -0.34, "r²SCAN+rVV10": -0.4, "optB88-vdW": -0.3, "RPBE": 0.5}, {"member": "Br*, 10 in the cell, or 6.5 a nm²", "note": "Its own record lists doubts.", "rev-vdW-DF2": 0.37, "r²SCAN+rVV10": 0.5, "optB88-vdW": 0.51, "RPBE": 1.4}, {"member": "CH3*, 12 in the cell, or 7.8 a nm²", "note": "Its own record lists doubts. ", "rev-vdW-DF2": 0.09, "r²SCAN+rVV10": 0.03, "optB88-vdW": 0.24, "RPBE": 1.27}, {"member": "CH3O*, 12 in the cell, or 7.8 a nm²", "note": "On the lowest proposed path DFT found no saddle, and its start relaxed straight to the products. Its own record lists doubts. ", "rev-vdW-DF2": 0.89, "r²SCAN+rVV10": 0.95, "optB88-vdW": 0.95, "RPBE": 2.28}, {"member": "Cl*, 14 in the cell, or 9.1 a nm²", "note": "On the lowest proposed path DFT found no saddle, and its start relaxed straight to the products. Its own record lists doubts. ", "rev-vdW-DF2": 0.07, "r²SCAN+rVV10": 0.2, "optB88-vdW": 0.27, "RPBE": 1.07}, {"member": "Si*, 21 in the cell, or 13.7 a nm²", "note": "Its own record lists doubts. ", "rev-vdW-DF2": 0.28, "r²SCAN+rVV10": 0.24, "optB88-vdW": 0.31, "RPBE": 1.08}, {"member": "F*, 25 in the cell, or 16.3 a nm²", "note": "Its own record lists doubts. ", "rev-vdW-DF2": 1.24, "r²SCAN+rVV10": 1.24, "optB88-vdW": 1.24, "RPBE": 2.37}, {"member": "Nb*, 26 in the cell, or 16.9 a nm²", "note": "On the lowest proposed path DFT found no saddle, and its start relaxed straight to the products. Its own record lists doubts.", "r²SCAN+rVV10": -2.4, "optB88-vdW": -1.99, "RPBE": -1.39}]}]}